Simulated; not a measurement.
{"series": "Ions by the loss of SiH3 from Ti(SiH3)X3, in the gas", "what_changes": "the ligand X", "about": "These values are gathered from the members' own records, and the series may have further members that aren't given here. A pair of members is compared in the methods that have both. The methods disagree on it if two put it in opposite orders, each by more than any stated margin, and it's otherwise too close to tell if one is within that margin. Signs are counted likewise. A percentage is null where the mean size is within the margin. Agreement between methods doesn't show that they're right.", "quantities": [{"quantity": "the threshold at 0 K of dissociative attachment, with the electron on what is lost, in eV", "methods_and_checks": ["A threshold is the least energy that an electron has to bring for the parts at rest, with no barrier or resonance calculated, and a negative one means that the step gives out energy. Single points in PySCF, in a triple-zeta basis with diffuse functions (quadruple zeta for CCSD(T)), on ωB97X-D3(BJ) structures, with a shared spin–orbit shift and, unless the value is vertical, zero-point energy. A member may never have been made. Each ion has the lowest form that any start reached. Other isomers weren't searched for, and may lie lower. Thresholds of attachment aren't checked against measurements."], "members": [{"member": "e⁻ + Ti(SiH3)Cl3 → TiCl3 + SiH3⁻ (X = Cl)", "ωB97M-V": 0.15, "PBE0-D3(BJ)": 0.3, "r²SCAN-D4": 0.45, "B2GP-PLYP-D3(BJ)": 0.61, "CCSD(T)": 0.44}, {"member": "e⁻ + Ti(SiH3)(NMe2)3 → Ti(NMe2)3 + SiH3⁻ (X = NMe2, dimethylamido)", "ωB97M-V": 0.95, "PBE0-D3(BJ)": 1.1, "r²SCAN-D4": 1.19, "B2GP-PLYP-D3(BJ)": 1.47}, {"member": "e⁻ + Ti(SiH3)(OMe)3 → Ti(OMe)3 + SiH3⁻ (X = OMe, methoxo)", "ωB97M-V": 0.52, "PBE0-D3(BJ)": 0.68, "r²SCAN-D4": 0.83, "B2GP-PLYP-D3(BJ)": 0.94}], "agreement": {"margin": 0.05, "all methods": {"on_each_member's_sign": {"agree": 3, "disagree": 0}, "on_each_pair's_order": {"agree": 3, "disagree": 0}}, "PBE0-D3(BJ) against ωB97M-V": {"on_each_member's_sign": {"agree": 3, "disagree": 0}, "on_each_pair's_order": {"agree": 3, "disagree": 0}, "mean_difference": 0.153, "mean_absolute_difference_as_percent_of_the_mean_size": 28.4, "mean_absolute_difference_in_changes_between_members_as_percent_of_their_mean_size": 1.3}, "r²SCAN-D4 against ωB97M-V": {"on_each_member's_sign": {"agree": 3, "disagree": 0}, "on_each_pair's_order": {"agree": 3, "disagree": 0}, "mean_difference": 0.283, "mean_absolute_difference_as_percent_of_the_mean_size": 52.5, "mean_absolute_difference_in_changes_between_members_as_percent_of_their_mean_size": 8.7}, "B2GP-PLYP-D3(BJ) against ωB97M-V": {"on_each_member's_sign": {"agree": 3, "disagree": 0}, "on_each_pair's_order": {"agree": 3, "disagree": 0}, "mean_difference": 0.467, "mean_absolute_difference_as_percent_of_the_mean_size": 86.4, "mean_absolute_difference_in_changes_between_members_as_percent_of_their_mean_size": 12.5}}}, {"quantity": "the threshold at 0 K of dissociative ionisation, in eV", "methods_and_checks": ["A threshold is the least energy that an electron has to bring for the parts at rest, with no barrier or resonance calculated, and a negative one means that the step gives out energy. Single points in PySCF, in a triple-zeta basis with diffuse functions (quadruple zeta for CCSD(T)), on ωB97X-D3(BJ) structures, with a shared spin–orbit shift and, unless the value is vertical, zero-point energy. A member may never have been made. Each ion has the lowest form that any start reached. Other isomers weren't searched for, and may lie lower. The check that follows covers only the members that are marked as within it. On 16 measured thresholds of dissociative ionisation (of halomethanes, three hydrides and three carbonyls), ωB97M-V is off by a mean of 0.25 eV (2.1%), which passes the limit of 3% that was set beforehand, as do its trends."], "members": [{"member": "e⁻ + Ti(SiH3)Cl3 → TiCl3⁺ + SiH3 + 2 e⁻ (X = Cl)", "ωB97M-V": 10.77, "PBE0-D3(BJ)": 10.59, "r²SCAN-D4": 10.39, "B2GP-PLYP-D3(BJ)": 10.61, "CCSD(T)": 10.68}, {"member": "e⁻ + Ti(SiH3)(NMe2)3 → Ti(NMe2)3⁺ + SiH3 + 2 e⁻ (X = NMe2, dimethylamido)", "ωB97M-V": 8.15, "PBE0-D3(BJ)": 8.02, "r²SCAN-D4": 7.86, "B2GP-PLYP-D3(BJ)": 8.01}, {"member": "e⁻ + Ti(SiH3)(OMe)3 → Ti(OMe)3⁺ + SiH3 + 2 e⁻ (X = OMe, methoxo)", "ωB97M-V": 8.74, "PBE0-D3(BJ)": 8.63, "r²SCAN-D4": 8.5, "B2GP-PLYP-D3(BJ)": 8.61}], "agreement": {"margin": 0.05, "all methods": {"on_each_member's_sign": {"agree": 3, "disagree": 0}, "on_each_pair's_order": {"agree": 3, "disagree": 0}}, "PBE0-D3(BJ) against ωB97M-V": {"on_each_member's_sign": {"agree": 3, "disagree": 0}, "on_each_pair's_order": {"agree": 3, "disagree": 0}, "mean_difference": -0.14, "mean_absolute_difference_as_percent_of_the_mean_size": 1.5, "mean_absolute_difference_in_changes_between_members_as_percent_of_their_mean_size": 2.7}, "r²SCAN-D4 against ωB97M-V": {"on_each_member's_sign": {"agree": 3, "disagree": 0}, "on_each_pair's_order": {"agree": 3, "disagree": 0}, "mean_difference": -0.303, "mean_absolute_difference_as_percent_of_the_mean_size": 3.3, "mean_absolute_difference_in_changes_between_members_as_percent_of_their_mean_size": 5.3}, "B2GP-PLYP-D3(BJ) against ωB97M-V": {"on_each_member's_sign": {"agree": 3, "disagree": 0}, "on_each_pair's_order": {"agree": 3, "disagree": 0}, "mean_difference": -0.143, "mean_absolute_difference_as_percent_of_the_mean_size": 1.6, "mean_absolute_difference_in_changes_between_members_as_percent_of_their_mean_size": 1.1}}}, {"quantity": "the threshold at 0 K of dissociative attachment, with the electron on what remains, in eV", "methods_and_checks": ["A threshold is the least energy that an electron has to bring for the parts at rest, with no barrier or resonance calculated, and a negative one means that the step gives out energy. Single points in PySCF, in a triple-zeta basis with diffuse functions (quadruple zeta for CCSD(T)), on ωB97X-D3(BJ) structures, with a shared spin–orbit shift and, unless the value is vertical, zero-point energy. A member may never have been made. Each ion has the lowest form that any start reached. Other isomers weren't searched for, and may lie lower. Thresholds of attachment aren't checked against measurements."], "members": [{"member": "e⁻ + Ti(SiH3)Cl3 → TiCl3⁻ + SiH3 (X = Cl)", "note": "ωB97M-V is 0.44 eV from CCSD(T) for this value, so the main value is unsure. CCSD(T) is unsure, since its triples move it by 0.75 eV for this value.", "ωB97M-V": -0.58, "PBE0-D3(BJ)": -0.42, "r²SCAN-D4": -0.11, "B2GP-PLYP-D3(BJ)": -0.15, "CCSD(T)": -0.14}, {"member": "e⁻ + Ti(SiH3)(NMe2)3 → Ti(NMe2)3⁻ + SiH3 (X = NMe2, dimethylamido)", "note": "The singlet of Ti(NMe2)3⁻ lies too close to its triplet to be sure of its spin.", "ωB97M-V": 2.36, "PBE0-D3(BJ)": 2.34, "r²SCAN-D4": 2.45, "B2GP-PLYP-D3(BJ)": 2.75}, {"member": "e⁻ + Ti(SiH3)(OMe)3 → Ti(OMe)3⁻ + SiH3 (X = OMe, methoxo)", "ωB97M-V": 1.91, "PBE0-D3(BJ)": 2.09, "r²SCAN-D4": 2.14, "B2GP-PLYP-D3(BJ)": 2.22}], "agreement": {"margin": 0.05, "all methods": {"on_each_member's_sign": {"agree": 3, "disagree": 0}, "on_each_pair's_order": {"agree": 3, "disagree": 0}}, "PBE0-D3(BJ) against ωB97M-V": {"on_each_member's_sign": {"agree": 3, "disagree": 0}, "on_each_pair's_order": {"agree": 3, "disagree": 0}, "mean_difference": 0.107, "mean_absolute_difference_as_percent_of_the_mean_size": 7.4, "mean_absolute_difference_in_changes_between_members_as_percent_of_their_mean_size": 6.8}, "r²SCAN-D4 against ωB97M-V": {"on_each_member's_sign": {"agree": 3, "disagree": 0}, "on_each_pair's_order": {"agree": 3, "disagree": 0}, "mean_difference": 0.263, "mean_absolute_difference_as_percent_of_the_mean_size": 16.3, "mean_absolute_difference_in_changes_between_members_as_percent_of_their_mean_size": 12.9}, "B2GP-PLYP-D3(BJ) against ωB97M-V": {"on_each_member's_sign": {"agree": 3, "disagree": 0}, "on_each_pair's_order": {"agree": 3, "disagree": 0}, "mean_difference": 0.377, "mean_absolute_difference_as_percent_of_the_mean_size": 23.3, "mean_absolute_difference_in_changes_between_members_as_percent_of_their_mean_size": 4.1}}}]}